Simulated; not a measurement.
{"formula": "BaBe(PO4)F", "space_group": "Cc", "property": "electronic permittivity and Born charges", "method": {"name": "HSE06 perturbation theory, with the ions held, on the structure from r²SCAN", "program": "dft", "known_error": "In our tests of HSE06 on 19 crystals without moments, the electronic permittivity was typically 2% from the measured one, and at worst 35% too low."}, "notes": ["The indices and the reflectance, at normal incidence, hold well below the gap and above the vibrations, and the polarisability is by Clausius and Mossotti's relation. A single permittivity is a mean over directions, and the single index and the reflectance follow from the mean electronic permittivity. The principal indices are listed lowest first, and the birefringence is their spread.", "Tensors have x along a and y in the plane of a and b, and a Born tensor is that of the atom at its site's listed position, with a row for each direction of the field. An element's sites are numbered in the structure's order.", "The structure's stability wasn't tested in HSE06.", "The remaining notes are on the crystal's structure and ground state.", "The gap in r²SCAN is typically 20 to 30% too narrow, by our tests."], "structure": {"cell": {"a": 6.888, "b": 6.891, "c": 9.053, "beta": 111.98}, "sites": [["Ba", "4a", 0, 0.1255, 0], ["Be", "4a", 0.0933, 0.3831, 0.6643], ["P", "4a", 0.4303, 0.1362, 0.8349], ["O", "4a", 0.0075, 0.4354, 0.8029], ["O", "4a", 0.0871, 0.2067, 0.3406], ["O", "4a", 0.2148, 0.1767, 0.7023], ["O", "4a", 0.3985, 0.1256, 0.9951], ["F", "4a", 0.2468, 0.4558, 0.153]], "relaxed_in": "r²SCAN", "starting_structure": "a measured one from the Crystallography Open Database"}, "values": {"electronic_permittivity": 2.65, "refractive_index": 1.63, "principal_refractive_indices": [1.626, 1.626, 1.628], "birefringence": 0.002, "reflectance_below_the_gap": 0.057, "electronic_polarisability_Å3_per_formula_unit": 8.43, "electronic_permittivity_tensor": [[2.65, 0, 0], [0, 2.64, 0], [0, 0, 2.64]], "born_charges_e": [{"site": "Ba", "mean": 2.72, "tensor": [[2.76, -0.1, 0.02], [-0.07, 2.74, -0.04], [-0.04, -0.1, 2.67]]}, {"site": "Be", "mean": 1.91, "tensor": [[1.83, -0.26, -0.11], [-0.25, 1.82, 0.13], [0.09, -0.11, 2.08]]}, {"site": "P", "mean": 3.36, "tensor": [[3.35, -0.04, 0], [-0.01, 3.34, -0.03], [0.07, 0.03, 3.38]]}, {"site": "O1", "mean": -1.72, "tensor": [[-1.55, 0.47, 0.36], [0.44, -2.13, -0.2], [0.32, -0.15, -1.48]]}, {"site": "O2", "mean": -1.65, "tensor": [[-1.75, 0.33, -0.05], [0.34, -1.78, 0.04], [-0.04, 0.05, -1.42]]}, {"site": "O3", "mean": -1.72, "tensor": [[-1.73, 0.29, -0.57], [0.29, -1.63, 0.16], [-0.64, 0.17, -1.81]]}, {"site": "O4", "mean": -1.72, "tensor": [[-1.7, -0.07, 0.29], [-0.06, -1.14, 0.12], [0.24, 0.11, -2.32]]}, {"site": "F", "mean": -1.18, "tensor": [[-1.22, 0.05, 0.06], [0.05, -1.22, -0.01], [0.02, -0.04, -1.1]]}]}, "measured": ["Measured on BaBe(PO4)F (babefphite, I41/amd): refractive index 1.632 (at 589 nm, along c).", "Measured on BaBe(PO4)F (babefphite, I41/amd): refractive index 1.629 (at 589 nm, in the basal plane)."], "ground_state": {"method": "r²SCAN", "program": "dft", "energy_above_hull_meV_per_atom": 0, "magnetic_order": "none"}, "notes_on_the_results": {"notes": ["The remaining notes are on the crystal's structure and ground state.", "The crystal's relaxation began in space group P1 with 16 atoms in the primitive cell, and ended within 0.03 Å of the higher symmetry of space group Cc."]}, "run_times": {"this_property": ["HSE06 single point (16 atoms, 18 k-points): 16 s on 16 vCPUs (AMD EPYC).", "HSE06 DFPT permittivity and Born charges with their ground state (16 atoms, 18 k-points, further k-points of its own for the field's response): 62 s on 16 vCPUs (AMD EPYC).", "Together these used 21 vCPU-minutes."]}}